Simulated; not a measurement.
{"formula": "Y8PdGe3Te4", "space_group": "R-3m", "property": "optical response and colour of a metal", "method": {"name": "r²SCAN+rVV10", "program": "dft", "known_error": "In our tests on 21 metals, its reflectance near 633 nm missed the measured one by 4 percentage points in the median, but by 19 to 28 in copper, TiN and AuAl₂, and in an earlier test by 38 in VN."}, "notes": ["The spectrum is that of independent particles, without local fields or spin–orbit coupling. The free electrons' damping isn't calculated, but taken as 0.1 eV. The transitions between bands are smeared by 0.1 eV, and their lifetimes, which would smooth peaks and dips, are left out.", "A reflectance is a flat surface's at normal incidence, and the colour is that of its mirror reflection in daylight. They and ε are means over polarisations. The film is free-standing and has that mean ε, and the sunlight is AM1.5G. The sphere is far smaller than the wavelength, and a value for a range is a mean over photon energy. The dip is the lowest clear local minimum from 390 to 750 nm, and its place is only rough.", "The lowest plasmon is taken as the first energy at which ε₁ rises through zero with an ε₂ under 2, or under 5 if that zero is sharp. The strongest peak of energy loss can lie far higher. Over 8 eV ε₁ often grazes zero, so the plasmon can be many eV wide, and another zero could have counted. Its energy hasn't been tested against measurement."], "structure": {"cell": {"a": 8.425, "c": 21.236}, "sites": [["Y", "6c", 0, 0, 0.26], ["Y", "18h", 0.1657, 0.8343, 0.5934], ["Pd", "3a", 0, 0, 0], ["Ge", "9e", 0.5, 0, 0], ["Te", "3b", 0, 0, 0.5], ["Te", "9d", 0.5, 0, 0.5]], "relaxed_in": "r²SCAN+rVV10", "starting_structure": "a calculated one from the Alexandria database"}, "values": {"unscreened_plasma_energy_of_free_electrons_eV": 1.74, "polarisation_of_plasmon_and_onset": "none, as they are those of the mean ε", "lowest_plasmon_eV": 14.82, "interband_onset_eV": null, "reflectance_percent": {"450 nm": 35, "550 nm": 36, "633 nm": 39, "650 nm": 39}, "permittivity_at_633_nm": {"ε1": 6.7, "ε2": 11}, "dip_in_reflectance": {"wavelength_nm": 500, "reflectance_percent": 32}, "interband_ε2": {"0.5 eV": 16, "0.75 eV": 11, "1 eV": 10, "1.25 eV": 9.9, "1.5 eV": 11, "2 eV": 11, "3 eV": 10, "5 eV": 9.5}, "colour_CIELAB": {"L*": 67, "a*": 4, "b*": 2, "C*": 5}, "sunlight_absorbed_by_an_opaque_piece_percent": 62, "daylight_through_a_10_nm_film_percent": 41, "width_of_hyperbolic_range_eV": 0.0, "absorption_of_a_small_sphere_in_water_um2_per_um3": {"400 to 700 nm": 14, "700 to 1350 nm": 6.2}, "mean_interband_ε2_from_800_to_2500_nm": 11}, "ground_state": {"method": "r²SCAN+rVV10", "program": "dft", "energy_above_hull_meV_per_atom": 57, "magnetic_order": "none"}, "notes_on_the_results": {"notes": ["The free electrons' plasma energy is 1.74 eV (1.7 across c and 1.8 along c). The mean ε₁ first rises through zero at 0.71 eV, but with an ε₂ of 12 that is too damped to count as a plasmon. The lowest zero that is sharp, or has little loss, is the plasmon at 14.82 eV.", "Up to 8 eV, the mean ε₂ of the transitions between bands has a local peak of 10 at 3.0 eV. It is already over 1 at 0.3 eV, the lowest energy that is looked at, so no onset is given. A clear window, in which it stays under 1 just above the plasmon, is looked for only where the plasmon lies under 5 eV.", "At 633 nm, depending on the polarisation, it reflects 40% across c and 37% along c, a contrast of 2 points by the unrounded values.", "The absorption of a small sphere of it in water has no strong, clear peak between 0.5 and 5 eV, but rises to 44 μm² per μm³ by 5 eV. The sphere's plasmon needs ε₁ near −3.5 and a small ε₂.", "From 5.33 eV to 6.00 eV, ε₁ is negative for one polarisation and positive for another. But to count as hyperbolic it has to be larger in size than ε₂ in both, and no such range is 0.05 eV wide. Within that stretch it comes nearest at 5.39 eV, where ε is −0.30 + 9.6i across c and 0.26 + 8.1i along c."]}, "run_times": {"this_property": ["r²SCAN+rVV10 single point with independent-particle optics (16 atoms, 5×5×5 k-mesh, 272 bands, k·p interpolation between the k-points): 98 s on 16 vCPUs (Intel Xeon)."]}}